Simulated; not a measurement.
{"formula": "KLaTiS4", "space_group": "P2_1/m", "property": "effective masses", "method": {"name": "r²SCAN+rVV10 without spin–orbit coupling or phonons, as the bare bands' conductivity masses, averaged over each edge's carriers at 300 K", "program": "The DFT code and BoltzTraP2 26.3.1", "known_error": "In our tests against HSE06 with spin–orbit coupling, r²SCAN's mean masses were 8% off for the electrons of 12 semiconductors and 13% off for the holes of nine, which were mostly too light."}, "notes": ["A carrier's mass is the harmonic mean over directions.", "The distance to the next band is the least at one k-point, among the states within 0.1 eV of the edge.", "Coordinates of k are in the reciprocal axes of the conventional cell.", "The remaining notes are on the crystal's structure and ground state.", "The gap in r²SCAN+rVV10 is typically 20 to 30% too narrow, by our tests."], "caution": "Some of these results are doubtful; see the notes after them.", "structure": {"cell": {"a": 6.846, "b": 6.632, "c": 8.636, "beta": 107.99}, "sites": [["K", "2e", 0.2227, 0.25, 0.4337], ["La", "2e", 0.2706, 0.25, 0.9451], ["Ti", "2e", 0.7177, 0.25, 0.8097], ["S", "2e", 0.9132, 0.25, 0.0706], ["S", "2e", 0.9218, 0.25, 0.6515], ["S", "4f", 0.5055, 0.0077, 0.226]], "relaxed_in": "r²SCAN+rVV10", "starting_structure": "a calculated one from the Alexandria database"}, "values": {"electron_mass_mₑ": 2.3, "electron_masses_by_direction_mₑ": {"along b": 1.3, "at 2° from c": 2.1, "at 2° from the normal to the bc plane": 15}, "electron_density_of_states_mass_mₑ": 3.4, "effective_density_of_conduction_states_at_300_K_per_cm3": 1.6e+20, "conduction_bottom_at": "near k = (0.33, 0, 0)", "distance_to_the_next_conduction_band_eV": 0.07, "hole_mass_mₑ": 1.3, "hole_masses_by_direction_mₑ": {"along b": 0.61, "at 14° from [10−1]": 2.1, "along [101]": 8.0}, "hole_density_of_states_mass_mₑ": 2.8, "effective_density_of_valence_states_at_300_K_per_cm3": 1.2e+20, "valence_top_at": "near k = (0.34, 0, 0.29)", "distance_to_the_next_valence_band_eV": 0.06}, "ground_state": {"method": "r²SCAN+rVV10", "program": "dft", "energy_above_hull_meV_per_atom": 21, "magnetic_order": "none"}, "notes_on_the_results": {"notes": ["HSE06 puts the conduction bottom at zone-boundary point k = (0.5, 0, 0), so the electrons' masses may differ from these."]}, "run_times": {"this_property": ["r²SCAN+rVV10 single point with band energies, 5 runs (14 atoms, 24 k-points): from 8 s (bands at 48 k-points) to 26 s (bands at 320 k-points) on 16 vCPUs, summing to 88 s.", "r²SCAN+rVV10 single point with band energies (14 atoms, 24 k-points, bands at 2 k-points): 9 s on 4 vCPUs (Intel Xeon).", "BoltzTraP2, band interpolation and Boltzmann transport (14 atoms, 9 bands, 540 irreducible k-points): 5 s on 4 vCPUs (Intel Xeon).", "Together these used 24 vCPU-minutes."]}}